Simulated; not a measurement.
{"formula": "LiNiU2S5", "space_group": "Cmc2_1", "property": "magnetic ground state among collinear orders", "method": {"name": "r²SCAN", "program": "dft", "known_error": "On compounds of Ce, Yb and the actinides in our tests, it told rightly whether a magnet has a net moment or is an antiferromagnet in 29 of 41, and gave moments to 30 of 43 that have no magnetic order. Its competing phases and elements may have used any of our builds. Put on one zero, their energies agreed within 0.13 meV per atom in nine of ten, but about one magnetic run in fifty ended in another state."}, "notes": ["The moments are spins alone, and a site's is that within a sphere whose radius is about 0.4 of its atom's shortest bond.", "A label such as U1 counts that element's sites, in the structure's order.", "The values with spin–orbit coupling rest on a further run, with no atom moved and the spins started along c. All the others leave it out. A small change in an actinide's spin doesn't show that the coupling matters little.", "A partly filled 5f shell has several states in r²SCAN, and a calculation can end in one that is up to 0.1 eV per atom above the lowest, with another gap and another ranking of the magnetic orders.", "The moments on uranium are the spins alone, without the orbital moment, which opposes the spin and is usually as large or larger. The real moments on uranium, and their order, may be quite different, or they may vanish.", "Plain r²SCAN's moments in the antiferromagnetic metals that we tested were about right where the measured ones are large, but 1 to 2 μB too high where those are about 2 μB or less. Plain r²SCAN also gives moments, small or large, to many metals that have no magnetic order.", "r²SCAN puts the filled 5f levels of uranium too high and the empty ones too low, which can close a gap.", "Without a U, r²SCAN can turn an insulating sulfide or selenide with moments into a metal, as r²SCAN did GaV₄S₈ in our tests, though most such metals had no gap in HSE06 either."], "caution": "Some of these results are doubtful; see the notes after them.", "structure": {"cell": {"a": 3.809, "b": 15.851, "c": 11.29}, "sites": [["Li", "4a", 0, 0.1771, 0], ["Ni", "4a", 0, 0.4487, 0.39], ["U", "4a", 0, 0.1226, 0.3108], ["U", "4a", 0, 0.1252, 0.6666], ["S", "4a", 0, 0.0115, 0.9718], ["S", "4a", 0, 0.3065, 0.6578], ["S", "4a", 0, 0.315, 0.3254], ["S", "4a", 0, 0.3347, 0.9886], ["S", "4a", 0, 0.4952, 0.7132]], "relaxed_in": "r²SCAN", "starting_structure": "a calculated one from the Alexandria database"}, "values": {"magnetic_order": "antiferromagnetic", "kind_of_order_is_decided_in_this_method": false, "net_moment_μB_per_formula_unit": 0.0, "site_moments_μB": {"Ni": [0.97, -0.97], "U1": [2.1, -2.1], "U2": [2.09, -2.09], "S1": [0.14, -0.14], "S2": [0.04, -0.04], "S3": [0.08, -0.08], "S4": [0.05, -0.05], "S5": [0.13, -0.13]}, "with_spin_orbit": {"sizes_of_spin_moments_μB": {"Ni": 0.92, "U": 1.93}}, "without_it_on_the_same_k_points": {"sizes_of_spin_moments_μB": {"Ni": 0.97, "U": 2.1}}, "list_of_orders": [{"order": "the ground state's order (spins opposed in all of the Ni–U2 pairs at 3.36 Å, all of the Ni–U1 pairs at 3.47 Å, none of the U1–U2 pairs at 4.01 Å, all at 4.71 Å, none of the bridged Ni–U1 pairs at 5.24 Å, none of the U1–U2 pairs at 5.53 Å and none at 5.70 Å)", "energy_meV_per_magnetic_atom": -0.9}, {"order": "Ni opposed to U (spins opposed in all of the Ni–U2 pairs at 3.36 Å, all of the Ni–U1 pairs at 3.47 Å, none of the U1–U2 pairs at 4.01 Å, none at 4.71 Å, all of the bridged Ni–U1 pairs at 5.24 Å, none of the U1–U2 pairs at 5.53 Å and none at 5.70 Å)", "energy_meV_per_magnetic_atom": 0}, {"order": "spins opposed in all of the Ni–U2 pairs at 3.36 Å, all of the Ni–U1 pairs at 3.47 Å, all of the U1–U2 pairs at 4.01 Å, all at 4.71 Å, none of the bridged Ni–U1 pairs at 5.24 Å, all of the U1–U2 pairs at 5.53 Å and none at 5.70 Å", "energy_meV_per_magnetic_atom": 3.6}, {"order": "spins opposed in all of the Ni–U2 pairs at 3.36 Å, none of the Ni–U1 pairs at 3.47 Å, all of the U1–U2 pairs at 4.01 Å, none at 4.71 Å, all of the bridged Ni–U1 pairs at 5.24 Å, all of the U1–U2 pairs at 5.53 Å and all at 5.70 Å", "energy_meV_per_magnetic_atom": 22}]}, "ground_state": {"method": "r²SCAN", "program": "dft", "energy_above_hull_meV_per_atom": 37}, "notes_on_the_results": {"notes": ["By their coarse meshes of k-points, the list's energies can be several meV off.", "The magnetic order is undecided, since the lowest states are too close to rank with confidence. One of them has a net moment of 3.0 μB per formula unit, and the values are for another. Spins are opposed in all of the Ni–U2 pairs at 3.37 Å and in all of the Ni–U1 pairs at 3.47 Å. The spins form alternating (100) layers, 1.9 Å apart. The pairs that S bridges at over 140° are Ni–S–U at 5.25 Å (164°), all parallel; and U–S–U at 5.54 Å (153°) and 5.71 Å (168°), all parallel.", "This is the lowest state found from 37 collinear starts. The list's distances and energies, per Ni or U atom, are from rougher runs with fewer k-points, on the structure relaxed from parallel spins. With the two compared states relaxed and with the full k-points, this state lies 1.9 meV per Ni or U atom below the state that parallel spins led to. Some spins of a parallel start turned over by themselves, so there is no relaxed parallel state to compare with. The list leaves out further states, from +5.1 up."]}}